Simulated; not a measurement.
{"formula": "La21Fe8C12Bi7", "space_group": "Fm-3m", "property": "orbital make-up of the electronic states", "method": {"name": "r²SCAN, with Löwdin's projections of the states", "program": "our DFT code", "known_error": "In our tests on 61 crystals, our DFT code and VASP agreed within 0.05 eV on a centre and 1 point on a share nine times in ten, but another choice of orbitals often changes a share by 10 to 60% of itself, and typically moves a centre by 0.1 eV, or by 0.3 for an early metal's d and 0.7 for a metal's p."}, "notes": ["Our DFT code projects the states on free atoms' orbitals, made orthogonal by Löwdin's method, and our own script averages over energy, so counts and shares are approximate.", "A shell's centre is the mean energy of the middle 80% of its filled states, over all its element's atoms, and its marks are the means around their 10% and 90% points. Its count includes its share of the bonds, so a formally empty shell has one too.", "Energies are from the Fermi level, and states are counted down to −12 eV, or −17 for La 5d, C 2p, Bi 6s and Bi 6p. A shell may have gaps between its marks, so its centre is a mean and needn't be a level. Weight in a distant band can pull a mark far out, and the centre too.", "Densities of states are of both spins, and are converged to about 5%, except beside narrow peaks and in dips. Those at the Fermi level are averaged over about 0.1 eV, so beside a steep edge they take in its tail.", "The rest of the states lies in shells that aren't named, such as most elements' outer s, or in no orbital, as between the atoms. Most metals' empty p shells aren't projected on, so their neighbours' counts and shares take in part of that weight.", "The d shell of La is wide enough to take in part of the neighbours' states, so its weight in the filled states and at the Fermi level can be too high.", "The f shell of La is empty in the free atom, so its count is mixed in from other states, and its weight in the filled states and at the Fermi level depends much on the projection.", "These states are calculated without spin–orbit coupling, which would split Bi 6p.", "The remaining notes are on the crystal's structure and ground state.", "r²SCAN can give a metal moments that are too large, or that the real one lacks, and can choose the wrong order."], "caution": "The crystal's structure or ground state is in some doubt; see the notes after the results.", "values": {"filled_shells": {"La 5d": {"electrons_per_atom": 2.1, "centre_eV": -2.24, "lower_mark_eV": null, "upper_mark_eV": -0.4}, "La 4f": {"electrons_per_atom": 0.2, "centre_eV": -1.83, "lower_mark_eV": -5.7, "upper_mark_eV": -0.3}, "Fe 3d": {"electrons_per_atom": 6.6, "centre_eV": -2.68, "lower_mark_eV": -4.7, "upper_mark_eV": -0.6}, "C 2p": {"electrons_per_atom": 3.2, "centre_eV": -2.85, "lower_mark_eV": -4.9, "upper_mark_eV": -1.1}, "Bi 6s": {"electrons_per_atom": 1.6, "centre_eV": -10.74, "lower_mark_eV": -11.0, "upper_mark_eV": -10.2}, "Bi 6p": {"electrons_per_atom": 3.8, "centre_eV": -2.22, "lower_mark_eV": -3.2, "upper_mark_eV": -1.4}}, "states_at_the_fermi_level_per_eV_per_atom": 0.47, "mean_states_per_eV_per_atom_in_ranges_from_the_fermi_level": {"−1.5 to 0 eV": 0.63, "−0.3 to 0 eV": 0.49, "0 to 0.3 eV": 0.51, "0 to 1.5 eV": 0.89}, "shares_at_the_fermi_level_percent": {"La 5d": 55, "Fe 3d": 23, "C 2p": 6, "La 4f": 5, "Bi 6p": 2, "the rest": 9}, "states_at_the_fermi_level_per_eV_per_atom_of_its_element": {"La 5d": 0.59, "La 4f": 0.058, "Fe 3d": 0.65, "C 2p": 0.12, "Bi 6s": 0.004, "Bi 6p": 0.066}}, "structure": {"cell": {"a": 16.647}, "sites": [["La", "4a", 0, 0, 0], ["La", "32f", 0.1389, 0.1389, 0.1389], ["La", "48i", 0.5, 0.1716, 0.1716], ["Fe", "32f", 0.3052, 0.3052, 0.3052], ["C", "48g", 0.1068, 0.25, 0.25], ["Bi", "4b", 0.5, 0.5, 0.5], ["Bi", "24e", 0.207, 0, 0]], "relaxed_in": "r²SCAN", "starting_structure": "a measured one from the Crystallography Open Database"}, "ground_state": {"method": "r²SCAN", "program": "our DFT code", "energy_above_hull_meV_per_atom": 0, "magnetic_order": "antiferromagnetic"}, "notes_on_the_results": {"notes": ["Part of La 5d lies far down, among the s bands, which pull its lower mark down to −7.8 eV, so that isn't given as a value.", "Within 1.5 eV of the Fermi level the density of states, per eV and atom and averaged over about 0.1 eV, is highest (1.95) at +1.30 eV. Within 1.5 eV of the Fermi level it is lowest (0.44) at −1.15 eV.", "The remaining notes are on the crystal's structure and ground state.", "In its magnetic order, a distortion shifts atoms by up to 0.02 Å, which is averaged out in the structure that is given."]}, "run_times": {"this_property": ["Our DFT code, r²SCAN single point with density of states (96 atoms, 3×3×3 k-mesh, 144-point k-mesh for the density of states, spin-polarised): 52 min on 16 vCPUs (AMD EPYC)."]}}